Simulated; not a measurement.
{"material": "P6₃/mmc Ta₃AlC₂(0001) on P6₃/mmc Ru(0001)", "family": "joints between two conductors", "design": {"substrate": "Ru", "film": "Ta3AlC2", "fit": 1}, "method": "One abrupt interface between two stoichiometric slabs in vacuum, at 0 K, with the film strained to the substrate. Indices are on the axes of each space group's standard setting. Each crystal was relaxed beforehand in r²SCAN+rVV10 in VASP. The learned potential PET-MAD ranked its faces and endings, and with D3 chose the arrangement, and but for magnetic metals and some other magnets set the film's thinning and inner displacements and each slab's far face, which DFT holds as they are. r²SCAN+rVV10 in our DFT code (PAW, 480 eV, dipole correction) relaxed up to 6 Å on each side of the interface, and the same atoms of each slab alone, for up to three pairs of endings. The values are those of the pair with the highest work of separation less the cost of its two cuts, which is the potential's less what the bare slabs gain in DFT.", "check_against_measurements": {"summary": "The works were compared with published values for 30 pairs. The 6 pairs of solid elements, whose values rest on estimated surface energies, were 0.27 J/m² off (root mean square), but the 24 of a metal on a carbide, nitride or boride, mostly measured as liquid drops and then raised by 28% (the median by which the solid metals' calculated surface energies exceed their liquids' measured surface tensions), were 1.3 J/m² too high on average, and their differences hardly beat predicting none (1.15 against 1.26 J/m²). The work functions of 41 faces, nearly all of elements, were 0.31 eV off, and 0.11 eV too low on average. Works between other compounds, and the distance, are unchecked. About a fifth of the library was added after this comparison: most of its magnets, ordered alloys and semimetals, every crystal of over 24 atoms, and those with Pr, Nd or a noble gas.", "properties": {"work of separation": {"bar": "missed, with an error in a change of 1.18 J/m², against a bar of 0.45 and 1.44 for predicting no change", "least_change_taken_as_resolved": "1.45 J/m²"}, "contact potential": {"bar": "missed, with an error in a change of 0.41 eV, against a bar of 0.30 and 0.82 for predicting no change", "least_change_taken_as_resolved": "0.45 eV"}}}, "warnings": ["Nothing tests how far the two crystals would react in time, or whether this interface could be grown. Other faces, endings or oxygen contents can give very different values."], "substrate": {"formula": "Ru", "space_group": "P6_3/mmc", "lattice_lengths_A": [2.699, 2.699, 4.267], "face": "(0001)", "cells_in_the_ending": 1, "outer_planes_before_relaxing": "Ru, Ru at 2.1 Å", "bare_work_function_eV": 5.14}, "film": {"formula": "Ta3AlC2", "space_group": "P6_3/mmc", "lattice_lengths_A": [3.081, 3.081, 19.154], "face": "(0001)", "cells_in_the_ending": 1, "outer_planes_before_relaxing": "Ta, C at 1.3 Å, Ta at 2.6 Å", "on_the_relaxed_bare_face": "each element's outermost atom lies at a depth of 0.0 Å for Ta, 1.2 Å for C and 7.2 Å for Al", "note": "The lattice lengths are the unstrained crystal's, and the bare levels the strained film's.", "bare_work_function_eV": 5.09}, "fit": "3 cells of Ta₃AlC₂(0001) on 4 of Ru(0001), with [01-10] along [11-20], in 25.2 Å² and 60 atoms; the film is strained by +1.1% and +1.1% in the plane and −0.9% along its normal", "values": {"work_of_separation_J_per_m2": 6.03, "shortest_distance_across_A": 2.51, "contact_potential_eV": -0.05}, "standard_errors": {}, "definitions": {"work_of_separation_J_per_m2": "The energy to part the interface into two relaxed slabs, with the film still strained.", "shortest_distance_across_A": "The shortest distance between an atom of the substrate and one of the film.", "contact_potential_eV": "The film's work function less the substrate's, on the bare faces that join."}, "search": ["the learned potential PET-MAD, with D3's dispersion, relaxed 32 placings of 2 pairs of endings, and has a work of separation of 6.15 J/m² for this one", "Ru ends, before relaxing and in one cell of its face, in Ru, Ru at 2.1 Å", "Ta₃AlC₂ ends, before relaxing and in one cell of its face, in Ta, C at 1.3 Å, Ta at 2.6 Å"], "other_endings": [], "bonding": "shortest distance across 2.51 Å (Ta–Ru, the film's atom first); contacts within 1.17 times their covalent radii and 0.7 Å of both atoms' shortest: Ta–Ru 35.7 per nm² at 2.51–3.21 Å", "structure": {"cell_A": [[5.398, 0.0, 0.0], [-2.699, 4.675, 0.0], [0.0, 0.0, 43.2]], "symbols": "Ru Ru Ru Ru Ru Ru Ru Ru Ru Ru Ru Ru Ru Ru Ru Ru Ru Ru Ru Ru Ru Ru Ru Ru Al Ta C Ta C Ta Al Ta C Ta C Ta Al Ta C Ta C Ta Al Ta C Ta C Ta Al Ta C Ta C Ta Al Ta C Ta C Ta", "substrate_atoms": 24, "positions_from_the_learned_potential_A": [[0.0, 1.56, 6.83], [1.35, 0.78, 8.88], [-0.0, 1.56, 11.04], [1.35, 0.78, 13.16], [-0.03, 1.51, 15.28], [1.35, 0.78, 17.43], [-1.35, 3.89, 6.83], [0.0, 3.12, 8.88], [-1.35, 3.89, 11.04], [0.01, 3.1, 13.16], [-1.29, 3.89, 15.28], [0.1, 2.99, 17.4], [2.7, 1.56, 6.83], [4.05, 0.78, 8.88], [2.7, 1.56, 11.04], [4.03, 0.78, 13.16], [2.67, 1.61, 15.28], [3.89, 0.76, 17.4], [1.35, 3.89, 6.83], [2.7, 3.12, 8.88], [1.35, 3.89, 11.04], [2.71, 3.13, 13.16], [1.35, 3.9, 15.28], [2.76, 3.26, 17.4], [3.15, 3.88, 36.37], [2.24, 2.32, 34.19], [1.34, 3.88, 32.97], [3.14, 3.88, 31.67], [2.24, 2.32, 30.37], [1.35, 3.88, 29.13], [3.15, 3.88, 26.92], [1.34, 3.88, 24.72], [2.24, 2.32, 23.51], [3.14, 3.87, 22.22], [1.34, 3.88, 20.88], [2.23, 2.28, 19.67], [3.15, 0.76, 36.37], [-0.46, 3.88, 34.19], [1.34, 0.76, 32.97], [3.14, 0.76, 31.67], [-0.45, 3.88, 30.37], [1.35, 0.76, 29.13], [3.15, 0.76, 26.92], [1.34, 0.77, 24.72], [-0.46, 3.89, 23.51], [3.16, 0.76, 22.22], [1.35, 0.77, 20.97], [-0.48, 3.92, 19.67], [0.45, 2.32, 36.37], [4.94, 0.77, 34.19], [4.04, 2.32, 32.97], [0.45, 2.32, 31.67], [4.94, 0.76, 30.37], [4.04, 2.32, 29.13], [0.45, 2.32, 26.92], [4.04, 2.33, 24.72], [4.95, 0.77, 23.51], [0.44, 2.34, 22.22], [4.04, 2.32, 20.89], [-0.41, 0.77, 19.67]], "relaxed_positions_A": [[0.0, 1.56, 6.83], [1.35, 0.78, 8.88], [-0.0, 1.56, 11.04], [1.34, 0.78, 13.18], [-0.03, 1.53, 15.27], [1.34, 0.79, 17.37], [-1.35, 3.89, 6.83], [0.0, 3.12, 8.88], [-1.35, 3.89, 11.04], [-0.01, 3.11, 13.16], [-1.32, 3.89, 15.27], [0.07, 3.02, 17.41], [2.7, 1.56, 6.83], [4.05, 0.78, 8.88], [2.7, 1.56, 11.04], [4.03, 0.78, 13.16], [2.69, 1.59, 15.27], [3.9, 0.74, 17.42], [1.35, 3.89, 6.83], [2.7, 3.12, 8.88], [1.35, 3.89, 11.04], [2.69, 3.12, 13.16], [1.35, 3.9, 15.28], [2.73, 3.26, 17.41], [3.16, 3.9, 36.42], [2.25, 2.35, 34.25], [1.35, 3.9, 33.03], [3.15, 3.9, 31.73], [2.25, 2.34, 30.43], [1.35, 3.9, 29.19], [3.15, 3.9, 26.98], [1.35, 3.91, 24.77], [2.25, 2.35, 23.55], [3.15, 3.9, 22.24], [1.35, 3.91, 20.9], [2.23, 2.31, 19.68], [3.16, 0.78, 36.42], [-0.45, 3.9, 34.25], [1.35, 0.79, 33.03], [3.15, 0.79, 31.73], [-0.45, 3.9, 30.43], [1.35, 0.79, 29.19], [3.15, 0.79, 26.98], [1.35, 0.79, 24.77], [-0.45, 3.91, 23.55], [3.15, 0.8, 22.25], [1.35, 0.79, 20.98], [-0.48, 3.95, 19.68], [0.46, 2.34, 36.42], [4.94, 0.79, 34.25], [4.05, 2.34, 33.03], [0.45, 2.35, 31.73], [4.95, 0.79, 30.43], [4.05, 2.34, 29.19], [0.45, 2.34, 26.98], [4.05, 2.35, 24.77], [4.95, 0.79, 23.55], [0.45, 2.35, 22.25], [4.05, 2.35, 20.92], [-0.4, 0.81, 19.68]], "largest_force_eV_per_A": 0.018}, "run_times": ["structure search with the learned potential PET-MAD and D3 (60 atoms): 100 s on 16 vCPUs (AMD EPYC).", "r²SCAN+rVV10 relaxation of a slab in our DFT code, 3 runs (24 to 60 atoms): 40 to 153 s each on 16 vCPUs (AMD EPYC).", "r²SCAN+rVV10 single point of a slab in our DFT code, 3 runs (24 to 60 atoms): 28 to 125 s each on 16 vCPUs (AMD EPYC)."]}